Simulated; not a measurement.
{"material": "amorphous SiO₂/largely crystalline HfO₂ with an oxide layer of 75% Ta and 25% Nb", "family": "dipole layers between amorphous silica and largely crystalline hafnia", "design": {"dopant": "Ta", "codopant": "Nb", "share": 25}, "added_cations_1e14_per_cm2": {"Nb": 1.81, "Ta": 5.44}, "method": "Learned potentials made this structure. NEP89 quenched the two films, and PET-MAD relaxed them, and then, with every mass set to 25 u, melted the middle of the stack at 5000 K, held it at 3200 K for 4.5 ps, cooled it to 1400 K in 9 ps and then to 100 K, and relaxed it. r²SCAN at 500 eV (PAW, Γ point, dipole correction) then relaxed it for up to 12 steps, towards 0.12 eV/Å. Atoms tagged 0 stayed where the potentials put them, and those tagged 2 moved as one body. The undoped stacks' and crystalline oxides' values were calculated beforehand in the DFT code, with the same PAW files. A threshold shift is the vacuum step of a blank, which is the same stack with a layer of HfO₂, less this stack's.", "check_against_measurements": "This method missed its check: for six elements, differences between mean shifts were 0.32 V off, where 0.25 was allowed and predicting no change gives 0.44. That supports a large change's direction, and not its size. The other quantities are unchecked. No measured shift was compared for Nb.", "limits": "There is no silicon channel, gate metal or fixed charge, and the layer was put at the interface by hand. The potentials have no explicit long-range electrostatics. PET-MAD's energies favour large dipoles more than r²SCAN's do, so it probably exaggerates differences between layers. The slab's free faces can set its gap. The melt's height is fixed by an assumed volume for each oxide, which the added thickness mostly repeats.", "note": "This is one small glass. Its step scatters from glass to glass by 0.6 to 1.2 V, depending on the layer, so only the mean of many is a prediction. A state's shares are as the DFT code divides it among the atoms, and another division would give other shares.", "zero_of_the_shifts": "The blank only adds HfO₂ to HfO₂, which should shift nothing, yet its vacuum step lies 0.26 ± 0.05 V from that of the stack with no layer, for an unknown cause. So the zero of these shifts is unsure by about that much, and those from the blank were mostly more negative than the measured ones. This layer's mean shift is negative from the blank and positive from the stack with no layer, so the calculation doesn't show which way it moves a threshold.", "threshold_shift_of_all_cells_V": {"mean": -0.196, "standard_error": 0.076, "cells": 127, "mean_from_the_stack_with_no_layer": 0.067}, "r2SCAN": {"vacuum_step_hafnia_less_silica_eV": -2.849, "slab_gap_eV": 3.057, "highest_filled_state_shares": {"O": 0.96, "Si": 0.04, "Hf": 0.0, "Ta": 0.0, "Nb": 0.0}, "lowest_empty_state_shares": {"O": 0.34, "Si": 0.01, "Hf": 0.05, "Ta": 0.26, "Nb": 0.34}, "threshold_shift_V": 0.954, "largest_force_left_eV_per_angstrom": 0.5, "dopants": {"Nb": {"effective_coordination_number": 4.18, "oxygen_bond_angstrom": 1.896, "share_of_its_oxygens_on_Si": 0.5, "share_of_its_oxygens_on_Hf": 0.3}, "Ta": {"effective_coordination_number": 5.29, "oxygen_bond_angstrom": 1.95, "share_of_its_oxygens_on_Si": 0.18, "share_of_its_oxygens_on_Hf": 0.68}}, "Si_O_Si_bridges": 43, "oxygens_on_one_Si": 11, "O_O_bonds": 0}, "structure_from_the_learned_potentials": {"cell_angstrom": [10.5, 10.5, 30.0], "elements": "O O O O Si Si O Si Si Si Si O O Si O O O O Si O O O Si O O O Si Si O Si Si Si Si O O O O Si O O O Si O Si O O O O Si O O O O O O Si Si O Si O O O O O Si O O O O Si O O Hf O O O O O O O O O O O O O O Hf O Hf O Hf O O Hf O O O O O Hf Hf O Hf O O O O O Hf O Hf Hf Hf O Hf O Hf O Hf O O O O O O Hf Hf Hf O Hf O O O Hf Hf Hf O O O O Hf Hf O O O O Ta Ta Ta O O O O O Ta O O Nb O O O Ta Ta O O O O O O Nb O", "tags": "1110011010111111010010010010010001010111011110111000001101001110101001011121111211222112221122121211212122222221122212121212111222121121211211121111111111111111111111111111", "positions_angstrom": [[1.611, 5.372, 11.385], [2.507, 7.396, 12.874], [4.736, 6.129, 17.249], [1.158, 9.436, 7.417], [10.282, 9.322, 8.223], [4.758, 10.335, 12.393], [2.097, 1.434, 12.936], [3.871, 9.848, 6.731], [9.14, 2.46, 12.785], [7.702, 5.45, 6.682], [3.508, 0.374, 9.604], [3.891, 9.481, 13.462], [0.909, 5.712, 13.871], [1.204, 6.53, 12.464], [1.45, 9.211, 14.547], [8.433, 3.932, 12.525], [6.388, 6.367, 6.483], [0.734, 10.026, 12.021], [8.786, 3.986, 9.075], [4.925, 8.612, 6.561], [10.223, 4.546, 9.582], [4.45, 1.598, 9.052], [5.206, 7.167, 7.244], [8.75, 9.279, 12.099], [5.641, 7.363, 8.809], [8.546, 9.056, 5.643], [6.902, 9.733, 15.846], [4.771, 2.083, 7.539], [7.656, 3.997, 5.948], [1.034, 5.561, 9.748], [1.164, 9.407, 5.805], [3.706, 4.853, 8.139], [9.131, 0.048, 6.046], [5.016, 4.872, 9.143], [3.899, 6.18, 7.204], [7.805, 3.396, 10.206], [9.299, 10.493, 7.676], [7.252, 4.298, 11.432], [6.27, 9.81, 12.548], [6.01, 8.347, 15.832], [9.624, 7.906, 7.762], [10.184, 8.969, 11.389], [7.694, 9.658, 17.261], [7.768, 10.217, 12.937], [4.252, 10.161, 10.871], [0.422, 7.996, 5.397], [2.049, 0.891, 10.236], [7.002, 5.809, 10.779], [5.601, 6.18, 9.965], [3.931, 3.467, 7.307], [6.352, 2.299, 7.407], [4.395, 0.877, 6.496], [0.125, 0.099, 5.339], [2.744, 9.601, 5.546], [10.494, 7.498, 12.039], [1.2, 1.034, 11.656], [9.46, 7.758, 6.127], [0.829, 7.09, 9.582], [7.792, 2.586, 6.753], [8.871, 6.288, 5.906], [5.795, 3.918, 12.011], [8.029, 1.27, 12.619], [8.749, 9.565, 20.879], [8.246, 1.367, 5.764], [3.398, 2.016, 13.664], [8.867, 2.793, 7.964], [10.401, 2.063, 11.776], [2.251, 5.004, 8.838], [7.91, 5.144, 8.288], [2.792, 8.478, 14.035], [3.472, 9.816, 8.319], [10.145, 9.404, 9.837], [1.744, 2.336, 19.177], [0.407, 2.679, 20.685], [1.459, 9.544, 24.658], [3.049, 2.614, 17.473], [9.818, 4.699, 15.903], [8.142, 2.577, 16.991], [3.378, 7.684, 15.359], [6.701, 6.046, 24.661], [3.217, 9.522, 20.865], [2.989, 4.556, 18.966], [1.773, 7.794, 22.841], [9.517, 9.549, 24.608], [9.513, 6.054, 24.615], [5.632, 4.406, 18.78], [8.423, 2.553, 21.117], [5.554, 0.797, 24.229], [4.304, 4.304, 22.648], [8.146, 6.05, 23.139], [5.87, 9.695, 20.702], [4.463, 7.864, 20.466], [4.304, 0.797, 22.643], [7.029, 4.299, 22.845], [7.132, 5.916, 19.205], [7.028, 0.798, 22.844], [3.15, 6.166, 20.942], [4.26, 6.056, 24.606], [8.37, 5.981, 21.0], [1.199, 5.93, 17.106], [5.558, 4.298, 24.232], [4.581, 0.87, 20.499], [7.028, 7.798, 22.847], [4.418, 4.36, 20.549], [1.777, 0.797, 22.841], [9.556, 0.798, 22.655], [9.515, 2.548, 24.61], [6.702, 9.548, 24.661], [1.774, 4.3, 22.835], [2.892, 9.546, 23.125], [4.26, 9.549, 24.598], [9.595, 0.985, 20.586], [2.066, 9.518, 18.873], [0.311, 0.796, 24.236], [9.555, 4.3, 22.656], [5.553, 7.797, 24.233], [5.557, 8.379, 18.622], [0.312, 4.297, 24.236], [0.526, 5.641, 20.713], [0.309, 7.795, 24.239], [9.871, 6.446, 18.736], [1.458, 6.043, 24.659], [0.931, 8.158, 19.978], [1.458, 2.55, 24.652], [5.64, 6.157, 20.567], [3.132, 2.601, 20.899], [6.893, 2.564, 18.545], [2.894, 6.048, 23.127], [8.144, 9.548, 23.137], [4.261, 2.549, 24.597], [9.601, 4.216, 20.586], [6.702, 2.548, 24.656], [3.203, 0.802, 18.96], [5.685, 0.71, 18.56], [8.146, 2.548, 23.135], [9.594, 7.634, 20.535], [2.893, 2.549, 23.123], [5.641, 2.582, 20.436], [8.074, 0.894, 19.23], [9.556, 7.795, 22.655], [0.28, 3.053, 18.018], [1.631, 6.284, 19.194], [0.002, 9.397, 15.802], [4.303, 7.796, 22.645], [3.407, 3.639, 13.5], [9.481, 2.422, 14.366], [7.891, 7.886, 19.36], [9.87, 2.552, 16.251], [7.108, 9.651, 19.155], [4.258, 1.024, 16.877], [5.786, 0.4, 15.877], [3.162, 7.678, 18.779], [0.918, 8.905, 17.399], [3.563, 9.734, 17.125], [0.728, 0.501, 19.439], [4.177, 4.205, 17.33], [10.254, 0.745, 16.41], [7.96, 9.899, 14.594], [3.955, 4.443, 11.794], [7.596, 6.062, 17.229], [4.476, 6.251, 11.152], [9.455, 7.676, 15.766], [9.398, 6.232, 16.893], [1.423, 4.882, 15.47], [1.207, 3.095, 15.459], [5.443, 2.792, 16.958], [3.318, 3.311, 10.703], [3.304, 4.773, 15.775], [3.488, 1.483, 15.217], [8.132, 4.163, 19.166], [4.511, 7.901, 16.873], [4.681, 1.377, 12.893]]}, "structure_after_r2SCAN": {"cell_angstrom": [10.5, 10.5, 30.0], "elements": "O O O O Si Si O Si Si Si Si O O Si O O O O Si O O O Si O O O Si Si O Si Si Si Si O O O O Si O O O Si O Si O O O O Si O O O O O O Si Si O Si O O O O O Si O O O O Si O O Hf O O O O O O O O O O O O O O Hf O Hf O Hf O O Hf O O O O O Hf Hf O Hf O O O O O Hf O Hf Hf Hf O Hf O Hf O Hf O O O O O O Hf Hf Hf O Hf O O O Hf Hf Hf O O O O Hf Hf O O O O Ta Ta Ta O O O O O Ta O O Nb O O O Ta Ta O O O O O O Nb O", "tags": "1110011010111111010010010010010001010111011110111000001101001110101001011121111211222112221122121211212122222221122212121212111222121121211211121111111111111111111111111111", "positions_angstrom": [[1.736, 5.169, 11.488], [2.527, 7.758, 12.43], [4.963, 6.426, 17.024], [1.158, 9.436, 7.417], [10.282, 9.322, 8.223], [4.733, 10.525, 12.325], [2.001, 1.558, 12.872], [3.871, 9.848, 6.731], [9.206, 2.685, 12.604], [7.702, 5.45, 6.682], [3.489, 0.39, 9.58], [3.911, 9.705, 13.433], [1.152, 6.106, 13.634], [1.248, 6.806, 12.003], [1.48, 9.351, 14.345], [8.458, 4.143, 12.464], [6.388, 6.367, 6.483], [0.404, 10.358, 12.041], [8.786, 3.986, 9.075], [4.925, 8.612, 6.561], [10.236, 4.554, 9.573], [4.45, 1.598, 9.052], [5.206, 7.167, 7.244], [8.53, 9.416, 11.803], [5.641, 7.363, 8.809], [8.546, 9.056, 5.643], [7.005, 10.018, 15.592], [4.771, 2.083, 7.539], [7.656, 3.997, 5.948], [1.122, 5.356, 9.916], [1.164, 9.407, 5.805], [3.706, 4.853, 8.139], [9.131, 0.048, 6.046], [4.986, 4.884, 9.177], [3.899, 6.18, 7.204], [7.797, 3.445, 10.216], [9.299, 10.493, 7.676], [7.226, 4.402, 11.406], [6.251, 10.102, 12.562], [6.107, 8.642, 15.524], [9.624, 7.906, 7.762], [10.067, 9.132, 11.397], [7.835, 9.948, 16.98], [7.783, 10.455, 12.75], [4.244, 10.188, 10.834], [0.422, 7.996, 5.397], [2.021, 0.901, 10.202], [6.993, 5.891, 10.74], [5.572, 6.22, 9.97], [3.931, 3.467, 7.307], [6.352, 2.299, 7.407], [4.395, 0.877, 6.496], [0.125, 0.099, 5.339], [2.744, 9.601, 5.546], [10.41, 7.775, 12.202], [1.13, 1.219, 11.558], [9.46, 7.758, 6.127], [0.991, 6.927, 10.242], [7.792, 2.586, 6.753], [8.871, 6.288, 5.906], [5.782, 4.002, 11.982], [8.12, 1.482, 12.416], [8.888, 9.866, 20.547], [8.246, 1.367, 5.764], [3.314, 2.166, 13.538], [8.867, 2.793, 7.964], [10.449, 2.378, 11.554], [2.251, 5.004, 8.838], [7.91, 5.144, 8.288], [2.792, 8.617, 13.769], [3.472, 9.816, 8.319], [10.306, 9.336, 9.819], [1.884, 2.627, 18.902], [0.593, 2.977, 20.445], [1.631, 9.858, 24.308], [3.232, 2.941, 17.254], [9.98, 4.981, 15.548], [8.312, 2.888, 16.703], [3.425, 7.787, 15.073], [6.873, 6.36, 24.31], [3.377, 9.831, 20.527], [3.177, 4.912, 18.652], [1.945, 8.107, 22.491], [9.688, 9.863, 24.258], [9.685, 6.367, 24.265], [5.818, 4.66, 18.479], [8.603, 2.881, 20.764], [5.726, 1.11, 23.879], [4.476, 4.617, 22.298], [8.318, 6.363, 22.788], [6.036, 9.989, 20.418], [4.616, 8.168, 20.112], [4.475, 1.11, 22.292], [7.201, 4.612, 22.495], [7.293, 6.214, 18.853], [7.2, 1.111, 22.494], [3.3, 6.486, 20.614], [4.431, 6.37, 24.256], [8.522, 6.268, 20.663], [1.356, 6.232, 16.785], [5.729, 4.611, 23.882], [4.732, 1.155, 20.16], [7.199, 8.112, 22.497], [4.603, 4.66, 20.21], [1.948, 1.11, 22.49], [9.728, 1.111, 22.304], [9.687, 2.861, 24.259], [6.874, 9.862, 24.31], [1.946, 4.614, 22.485], [3.063, 9.859, 22.774], [4.432, 9.862, 24.247], [9.749, 1.299, 20.249], [2.173, 9.796, 18.502], [0.483, 1.109, 23.885], [9.727, 4.614, 22.305], [5.725, 8.111, 23.883], [5.72, 8.682, 18.331], [0.484, 4.61, 23.886], [0.68, 6.014, 20.472], [0.481, 8.108, 23.889], [10.038, 6.599, 18.46], [1.63, 6.356, 24.309], [1.09, 8.45, 19.634], [1.63, 2.863, 24.302], [5.787, 6.463, 20.219], [3.285, 2.894, 20.552], [7.06, 2.855, 18.216], [3.066, 6.361, 22.777], [8.316, 9.862, 22.786], [4.433, 2.862, 24.246], [9.81, 4.53, 20.177], [6.874, 2.861, 24.306], [3.346, 1.064, 18.602], [5.827, 0.999, 18.284], [8.318, 2.861, 22.785], [9.773, 7.894, 20.202], [3.065, 2.863, 22.772], [5.784, 2.872, 20.15], [8.218, 1.184, 18.919], [9.728, 8.108, 22.304], [0.365, 3.469, 17.88], [1.794, 6.565, 18.896], [0.02, 9.723, 15.507], [4.475, 8.11, 22.294], [3.312, 3.786, 13.415], [9.648, 2.601, 14.151], [8.11, 8.168, 18.998], [10.063, 2.866, 15.997], [7.278, 9.92, 18.879], [4.386, 1.302, 16.668], [5.91, 0.695, 15.625], [3.301, 7.965, 18.426], [0.949, 9.21, 17.108], [3.717, 9.957, 16.822], [0.884, 0.814, 19.125], [4.37, 4.507, 17.028], [10.484, 1.08, 16.234], [8.125, 10.174, 14.388], [3.907, 4.472, 11.691], [7.794, 6.308, 16.908], [4.436, 6.315, 11.126], [9.559, 7.967, 15.494], [9.598, 6.493, 16.565], [1.645, 5.196, 15.148], [1.383, 3.392, 15.298], [5.592, 3.065, 16.63], [3.327, 3.266, 10.64], [3.531, 5.094, 15.489], [3.476, 1.648, 15.074], [8.256, 4.453, 18.859], [4.601, 8.157, 16.527], [4.583, 1.587, 12.711]]}, "run_times": ["melt and quench of 2 cells with the learned potential PET-MAD, 64 runs (172 atoms): 3,466 to 6,627 s each on 4 vCPUs (AMD EPYC, Intel Xeon).", "r²SCAN relaxation, 128 runs (172 atoms): 137 to 808 s each on 16 vCPUs (AMD EPYC, Intel Xeon).", "HSE06 single point, 4 runs (172 atoms): 474 to 618 s each on 16 vCPUs (AMD EPYC)."]}